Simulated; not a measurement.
{"material": "amorphous Al₆₂Si₃₈ oxide", "family": "amorphous high-κ oxides", "design": {"base": "Al", "second": "Si", "second_percent": 38, "third": null, "third_percent": 0, "fourth": null, "fourth_percent": 0, "nitrogen": 0}, "nominal_atomic_percent": {"Al": 23.05, "O": 62.83, "Si": 14.13}, "method": "The learned potential PET-MAD-S 1.6 cooled 6 melts of about 100 atoms (starting temperature 3500 to 4000 K) at 78 to 89 K/ps, with its pressure corrected to DFT's, to 45% of their starting temperature, and then to 300 K in a few ps. r²SCAN+rVV10 then relaxed each glass's atoms and volume at 0 K. Springs kept the hot anions from pairing. So fast a quench leaves more disorder than a real glass has, and the composition may really crystallise or unmix. VASP then calculated the cells in r²SCAN+rVV10 at one k-point, without spin. A cell counts as relaxed if no force is over 0.15 eV/Å. A learned potential proposes how the ions follow a strain or a field, and directions in which it slides are pinned. That can leave one cell's modulus a fifth too high. The moduli are Voigt's averages, an upper bound. Neighbours are counted within 1.32 times the cation's usual distance to its three nearest anions, and their means are over the cations. The mean bond length averages each kind of bond's median. The formation energy is from the elements' crystals and molecules, whose runs had their own cutoff and k-meshes, with no correction. The electrons' responses are plain r²SCAN's. The spectrum is of independent electrons on a finer mesh, with the empty bands raised by HSE06's shift. Tauc's line is fitted where α is 30,000 to 200,000 per cm, and no gap is given where it ends well below the cells' lowest transitions. The index is at 633 nm, from ε∞ in a finite field, with that spectrum's dispersion.", "check_against_measurements": {"summary": "Against measurements on dense films and bulk glasses of oxides and oxynitrides, this method's mean error, and its root-mean-square error in a change, were: density 1% low and 5% (45 cases); Young's modulus 18% low and 21% (29 cases); index 1% high and 3% (34 cases); dielectric constant κ 3% low and 37% (76 cases); Tauc gap 13% low and 23% (31 cases, and 1 with no value). Over amorphous materials of all sorts, they were 1% high and 2% for 50 bond lengths, and 1% high and 13% for 53 coordination numbers. No formation energy or thermal conductivity was compared.", "properties": {"density": {"bar": "met", "least_change_taken_as_resolved": "12%"}, "Young's modulus": {"bar": "missed, with an error in a change of 21% (23% among films), against a bar of 11% and 64% for predicting no change", "least_change_taken_as_resolved": "26%"}, "refractive index": {"bar": "missed, with an error in a change of 4.1% among films, against a bar of 3.5% and 19% for predicting no change", "least_change_taken_as_resolved": "7%"}, "dielectric constant κ": {"bar": "missed, with an error in a change of 37% (45% among films), against a bar of 15% and 90% for predicting no change", "least_change_taken_as_resolved": "57%"}, "Tauc gap": {"bar": "missed, with an error in a change of 23%, against a bar of 9% and 39% for predicting no change", "least_change_taken_as_resolved": "26%"}, "mean bond length": {"bar": "missed, with an error in a change of 2.7% among films, against a bar of 2% and 22% for predicting no change", "least_change_taken_as_resolved": "4%"}, "mean coordination number": {"bar": "missed, with an error in a change of 13% (15% among films), against a bar of 10% and 69% for predicting no change", "least_change_taken_as_resolved": "17%"}}}, "density_g_per_cm3": {"mean": 2.728, "standard_error": 0.066, "cells": 6}, "youngs_modulus_gpa": {"mean": 106.552, "standard_error": 8.908, "cells": 6}, "refractive_index": {"mean": 1.584, "standard_error": 0.018, "cells": 4}, "static_dielectric_constant": {"mean": 6.453, "standard_error": 0.336, "cells": 4}, "tauc_gap_ev": {"mean": 6.158, "standard_error": 0.037, "cells": 4}, "mean_coordination": {"mean": 4.266, "standard_error": 0.047, "cells": 6}, "mean_bond_length_angstrom": {"mean": 1.736, "standard_error": 0.003, "cells": 6}, "formation_energy_ev_per_atom": {"mean": -3.078, "standard_error": 0.007, "cells": 6}, "reuss_lower_bound_on_youngs_modulus_gpa": 96.807, "neighbours": {"Al": {"O": {"number": 4.413, "median_distance_angstrom": 1.798}}, "O": {"Al": {"number": 1.624, "median_distance_angstrom": 1.798}, "Si": {"number": 0.901, "median_distance_angstrom": 1.623}}, "Si": {"O": {"number": 4.024, "median_distance_angstrom": 1.623}}}, "spectrum": {"note": "Near and below the gap it includes the defect states that so fast a quench leaves.", "photon_energy_ev": [5.2, 5.7, 6.2, 6.7, 7.2, 7.7, 8.2, 8.7, 9.2], "epsilon_2": [0.0, 0.002, 0.015, 0.071, 0.164, 0.309, 0.499, 0.67, 0.882]}, "notes_on_the_results": {"remarks": ["HSE06's highest filled and lowest empty levels at Γ, which may be a defect's, lie 5.22, 5.56, 5.96, 5.80 eV apart in the cells. It puts the six levels on each side of the gap 1.14 eV further apart, on average, than r²SCAN does.", "Tauc's line is fitted to the cells' mean r²SCAN spectrum of independent electrons, raised by that much, where α is 30,000 to 200,000 cm⁻¹. α first reaches 10,000 cm⁻¹ at 6.60 eV and 100,000 cm⁻¹ at 8.10 eV.", "The cells' own indices are 1.529, 1.600, 1.599, 1.607, and those cells' mean density is 2.738 g/cm³."]}, "run_times": ["melt and quench on the learned potential PET-MAD-S 1.6, 3 runs (97 atoms): 4,345 to 4,483 s each on 4 vCPUs (Intel Xeon).", "r²SCAN+rVV10 relaxation in VASP, 6 runs (97 to 102 atoms): 264 to 359 s each on 16 vCPUs (AMD EPYC, Intel Xeon).", "r²SCAN response to a field in VASP, 4 runs (97 to 102 atoms): 724 to 1,826 s each on 16 vCPUs (AMD EPYC, Intel Xeon).", "r²SCAN response to a field in VASP (again, by damped steps, as the Born charges had missed their sum rule) (97 atoms): 860 s on 16 vCPUs (AMD EPYC).", "r²SCAN+rVV10 force constants in VASP, 4 runs (97 to 102 atoms): 426 to 778 s each on 16 vCPUs (AMD EPYC).", "r²SCAN+rVV10 elastic constants in VASP, 6 runs (97 to 102 atoms): 532 to 1,011 s each on 16 vCPUs (AMD EPYC, Intel Xeon).", "HSE06 levels in VASP, 4 runs (97 to 102 atoms): 115 to 125 s each on 16 vCPUs (AMD EPYC, Intel Xeon).", "r²SCAN optical spectrum in VASP, 4 runs (97 to 102 atoms): 314 to 638 s each on 16 vCPUs (AMD EPYC, Intel Xeon).", "melt and quench on the learned potential PET-MAD-S 1.6 (with VASP's single points, to correct its pressure), 3 runs (102 atoms): 2,758 to 7,194 s each on 4 vCPUs (AMD EPYC, Intel Xeon)."]}